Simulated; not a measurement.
{"formula": "NaMgMoF6", "space_group": "P-31c", "property": "orbital make-up of the electronic states", "method": {"name": "r²SCAN+U (U = 2.7 eV on Mo), with Löwdin's projections of the states", "program": "our DFT code", "known_error": "In our tests on eleven compounds of Cr to Ni, VASP's U, which acts on other orbitals than our DFT code's, gave the d states 1 to 9 points more of the valence edge, in one made the lowest empty state another band's, and moved the d states' centre up by up to 0.4 eV and the anion's p down by up to 0.6 in the five where those were compared, while another choice of orbitals often changes a share by 10 to 60% of itself."}, "notes": ["Our DFT code projects the states on free atoms' orbitals, made orthogonal by Löwdin's method, and our own script averages over energy, so counts and shares are approximate.", "A shell's centre is the mean energy of the middle 80% of its filled states, over all its element's atoms, and its marks are the means around their 10% and 90% points. Its count includes its share of the bonds, so a formally empty shell has one too.", "What a shell has below the lowest energy that is counted, as in the 2s bands of N, O and F, is left out, so its count can be short.", "Energies are from the valence-band top, and states are counted down to −12 eV. A shell may have gaps between its marks, so its centre is a mean and needn't be a level. Weight in a distant band can pull a mark far out, and the centre too.", "The U lowers the filled states of the shell that it acts on and raises the empty ones, so these figures depend on its size.", "The shares of the highest filled and the lowest empty state are means over any states that are degenerate with them. Those within 0.3 eV can differ, since a flatter band nearby can outweigh that state.", "The rest of the states lies in shells that aren't named, such as most elements' outer s, or in no orbital, as between the atoms. At the lowest empty state it is so large that the named shells are a poor description. Most metals' empty p shells aren't projected on, so their neighbours' counts and shares take in part of that weight.", "The remaining notes are on the crystal's structure and ground state.", "The gap in r²SCAN+U may be too narrow, but a U on Mo or W can also open a gap in a crystal that is really a metal.", "r²SCAN+U can choose the wrong magnetic order, or give one to a crystal that really has none."], "caution": "The crystal's structure or ground state is in some doubt; see the notes after the results.", "values": {"filled_shells": {"Mo 4d": {"electrons_per_atom": 3.8, "centre_eV": -2.29, "lower_mark_eV": -5.7, "upper_mark_eV": 0.0}, "F 2p": {"electrons_per_atom": 5.7, "centre_eV": -4.16, "lower_mark_eV": -5.5, "upper_mark_eV": -3.2}}, "shares_within_0.3_eV_of_the_valence_band_top_percent": {"Mo 4d": 69, "F 2p": 28, "the rest": 3}, "shares_within_0.3_eV_of_the_conduction_band_bottom_percent": {"Mo 4d": 88, "F 2p": 8, "the rest": 4}, "shares_of_the_highest_filled_state_percent": {"Mo 4d": 68, "F 2p": 30, "the rest": 2}, "shares_of_the_lowest_empty_state_percent": {"Mo 4d": 24, "F 2p": 2, "the rest": 74}, "other_spins_edge_below_the_valence_band_top_eV": 2.89, "other_spins_edge_above_the_conduction_band_bottom_eV": 0.0, "top_and_bottom_have_opposite_spins": false}, "structure": {"cell": {"a": 5.398, "c": 9.376}, "sites": [["Na", "2b", 0, 0, 0], ["Mg", "2c", "1/3", "2/3", 0.25], ["Mo", "2d", "2/3", "1/3", 0.25], ["F", "12i", 0.0108, 0.3598, 0.139]], "relaxed_in": "r²SCAN+U (U = 2.7 eV on Mo)", "starting_structure": "a calculated one from the Alexandria database"}, "ground_state": {"method": "r²SCAN+U", "program": "our DFT code", "energy_above_hull_meV_per_atom": 21, "magnetic_order": "ferromagnetic", "kind_of_order_is_decided_in_this_method": false}, "notes_on_the_results": {"notes": ["The remaining notes are on the crystal's structure and ground state.", "The magnetic order is undecided, since the lowest states are too close to rank with confidence."]}, "run_times": {"this_property": ["Our DFT code, r²SCAN+U single point with density of states (18 atoms, 108 k-points, 864-point k-mesh for the density of states, spin-polarised): 43 s on 16 vCPUs (Intel Xeon)."]}}